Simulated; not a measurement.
{"formula": "NH4MnBr3", "space_group": "P6_3", "property": "refractive index and optical absorption", "method": {"name": "r²SCAN+U+rVV10 by independent particles, moved to HSE06's gap, without excitons, local fields, phonons or spin–orbit coupling", "program": "dft", "known_error": "We have no test on magnets, and in our tests on 54 other crystals with direct gaps over 1.2 eV, it missed the refractive index measured below the gap by 3% on average."}, "notes": ["In a magnet one shift for all transitions is crude, and those within an ion's own shell, which colour many such crystals, are missing. Local fields would lower the index and the absorption most for light polarised perpendicular to its chains.", "The onsets share the error of HSE06's gap. We have no test on such salts of divalent manganese, and in our tests on ten ionic halides without moments, to which it gave 4 to 6 eV, HSE06 was 1.1 to 2.6 eV narrower than the measured band gap.", "The remaining notes are on the crystal's structure and ground state.", "In our tests on five chlorides and bromides, the gap in r²SCAN with a U was up to 1.5 eV too narrow.", "r²SCAN+U+rVV10 can choose the wrong magnetic order, or give one to a crystal that really has none."], "caution": "Some of these results are doubtful; see the notes after them.", "values": {"refractive_index_at_long_wavelengths": 1.81, "electronic_permittivity": 3.29, "refractive_index_at_589_nm": 1.85, "refractive_index_at_589_nm_by_polarisation": {"across c": 1.85, "along c": 1.84}, "birefringence_at_long_wavelengths": 0.009, "birefringence_at_589_nm": 0.01, "abbe_number": 30, "onset_of_direct_absorption_at_1_per_μm_eV": 4.84, "onset_above_band_gap_eV": 0.14, "onset_of_direct_absorption_at_10_per_μm_eV": 5.02, "direct_absorption_at_589_nm_per_μm": 0, "efficiency_of_an_ideal_solar_cell_0.5_μm_thick_by_direct_absorption_percent": 0.0}, "structure": {"cell": {"a": 7.436, "c": 6.485}, "sites": [["N", "2b", "1/3", "2/3", 0], ["H", "2b", "1/3", "2/3", 0.158], ["H", "6c", 0.2012, 0.5352, 0.9502], ["Mn", "2a", 0, 0, 0.1905], ["Br", "6c", 0.1208, 0.792, 0.4392]], "relaxed_in": "r²SCAN+U+rVV10 (U = 1.7 eV on Mn)", "starting_structure": "a guess, made by putting other elements into another crystal's structure, and relaxing or resizing it with learned potentials"}, "ground_state": {"method": "r²SCAN+U+rVV10", "program": "dft", "energy_above_hull_meV_per_atom": 6, "magnetic_order": "antiferromagnetic"}, "notes_on_the_results": {"notes": ["Every transition is moved up by 0.67 eV, which makes the least direct gap 4.70 eV, as in HSE06. That is also its band gap.", "The transition across r²SCAN+U+rVV10's least direct gap is forbidden or nearly so: its Kane energy 2|p|²/m is under 0.01 eV. The first transition at that point whose mean Kane energy is 1 eV or more lies 0.79 eV higher.", "Some polarisation reaches 1 per μm at 4.83 eV, and at 5.01 eV all of them do, a spread of 0.18 eV. By axis, it is first reached at 4.83 eV across c and 5.01 eV along c.", "Up to 12 eV, the mean ε₂, smoothed by 0.1 eV, has 6 peaks, of which the lowest in energy and the most prominent are 0.98 at 5.1 eV, 3.1 at 6.4 eV, 4.8 at 8.7 eV and 4.5 at 9.6 eV.", "The order of its spins splits polarisations that the given structure makes alike, so the spread of the onsets is unsure, and the birefringence may owe something to that order."]}, "run_times": {"this_property": ["HSE06 single point with band energies (36 atoms, 8 k-points, bands at 5 k-points, spin-polarised): 73 s on 16 vCPUs (Intel Xeon).", "r²SCAN+U+rVV10 single point with independent-particle optics (36 atoms, 108 k-points, 234 bands, k·p interpolation between the k-points, spin-polarised): 5.1 min on 16 vCPUs (Intel Xeon).", "r²SCAN+U+rVV10 single point with independent-particle optics (36 atoms, 108 k-points, 1 k-point for the optics, 88 empty bands, spin-polarised): 64 s on 16 vCPUs (AMD EPYC).", "Together these used 2.0 vCPU-hours."]}}